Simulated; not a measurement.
{"material": "amorphous Si₆₈H₁₄O₁₀N₈ at 2.371 g/cm³", "family": "covalent amorphous films", "design": {"base": "Si", "second": "H", "second_percent": 14, "third": "N", "third_percent": 8, "fourth": "O", "fourth_percent": 10, "packing": 100}, "nominal_atomic_percent": {"H": 14.0, "N": 8.0, "O": 10.0, "Si": 68.0}, "method": "One cell of this glass, which learned potentials quenched from the melt and DFT then relaxed. One cell's values scatter about the glass's. Springs hindered gas molecules from forming while it was hot, and O from bonding to C or H. The density is an input. So fast a quench leaves far more dangling bonds than a real film has, and the composition may really crystallise or unmix. VASP then calculated the cells in r²SCAN+rVV10 at one k-point, without spin. A cell counts as relaxed if no force is over 0.15 eV/Å. A learned potential proposes how the ions follow a strain or a field, and directions in which it slides are pinned. That can leave one cell's modulus a fifth too high. The moduli are Voigt's averages, an upper bound. Neighbours are counted within 0.4 Å of the sum of their covalent radii but not across four-membered rings, and their means are over the atoms other than hydrogen. The mean bond length averages each kind of bond's median, and leaves out bonds to hydrogen. The formation energy is from the elements' crystals and molecules, whose runs had their own cutoff and k-meshes, with no correction. The electrons' responses are plain r²SCAN's. The spectrum is of independent electrons on a finer mesh, with the empty bands raised by HSE06's shift. The index is at 633 nm, from ε∞ in a finite field, with that spectrum's dispersion. A defect's absorption can pull a cell's index below √ε∞.", "check_against_measurements": {"summary": "Against measurements on deposited films, at their measured densities, this method's mean error, and its root-mean-square error in a change, were: Young's modulus 15% high and 31% (9 cases, and 4 with no value); index 31% high and 76% (10 cases, and 7 with no value); dielectric constant κ 4% low and 23% (13 cases, and 1 with no value). Over amorphous materials of all sorts, they were 1% high and 2% for 50 bond lengths, and 1% high and 13% for 53 coordination numbers. The index did no better than predicting no change. No formation energy or thermal conductivity was compared.", "properties": {"Young's modulus": {"bar": "missed, with an error in a change of 31%, against a bar of 22% and 143% for predicting no change", "least_change_taken_as_resolved": "37%"}, "dielectric constant κ": {"bar": "missed, with an error in a change of 23%, against a bar of 15% and 40% for predicting no change", "least_change_taken_as_resolved": "27%"}, "mean bond length": {"bar": "missed, with an error in a change of 2.7% among films, against a bar of 2% and 22% for predicting no change", "least_change_taken_as_resolved": "4%"}, "mean coordination number": {"bar": "missed, with an error in a change of 13% (15% among films), against a bar of 10% and 69% for predicting no change", "least_change_taken_as_resolved": "17%"}}, "failed": {"refractive index": "an error in a change of 76%, against a bar of 3.5% and 18% for predicting no change"}}, "atoms_in_the_cell": {"H": 16, "N": 8, "O": 11, "Si": 75}, "density_g_per_cm3": 2.371, "youngs_modulus_gpa": 96.319, "mean_coordination": 3.723, "mean_bond_length_angstrom": 2.157, "formation_energy_ev_per_atom": -0.333, "pressure_gpa": 4.074, "bulk_modulus_gpa": 70.267, "shear_modulus_gpa": 37.875, "failures": [], "structure_from_the_learned_potential": {"cubic_cell_side_angstrom": 11.907, "positions_angstrom": {"H": [[3.341, 0.028, 10.281], [11.597, 5.243, 10.558], [1.865, 2.576, 2.163], [2.37, 4.08, 0.457], [2.803, 0.181, 7.948], [8.905, 9.569, 10.652], [11.447, 8.424, 1.041], [2.513, 2.313, 9.583], [0.726, 4.191, 7.739], [11.375, 5.861, 7.313], [3.566, 9.878, 7.93], [11.333, 11.22, 9.012], [1.242, 0.297, 9.305], [1.598, 10.411, 7.759], [7.044, 3.356, 10.378], [5.357, 5.878, 9.116]], "N": [[3.422, 1.613, 0.603], [6.253, 2.368, 6.406], [4.803, 3.804, 11.535], [4.971, 3.199, 8.803], [10.227, 4.915, 5.168], [7.538, 4.314, 4.953], [4.322, 11.258, 0.708], [5.623, 1.176, 10.659]], "O": [[2.928, 4.957, 9.17], [1.919, 8.736, 0.535], [10.085, 6.92, 9.345], [2.12, 9.675, 10.01], [11.852, 8.538, 8.111], [0.8, 6.412, 9.277], [0.418, 10.754, 11.723], [2.72, 6.618, 11.147], [3.092, 7.57, 8.737], [11.81, 8.398, 10.714], [2.134, 6.371, 1.751]], "Si": [[1.09, 9.394, 11.218], [1.145, 1.755, 9.477], [6.403, 7.117, 9.772], [5.639, 2.889, 10.373], [11.689, 1.927, 5.78], [6.465, 1.12, 5.223], [5.904, 4.599, 0.711], [11.876, 2.923, 7.844], [0.907, 9.336, 7.036], [8.393, 1.295, 1.286], [4.674, 5.342, 6.283], [5.069, 1.708, 3.401], [11.772, 2.323, 11.301], [2.785, 7.369, 0.673], [7.678, 6.895, 3.059], [10.256, 8.193, 5.696], [8.088, 10.306, 3.479], [6.284, 8.994, 6.465], [3.587, 3.304, 0.747], [8.191, 7.541, 6.449], [10.308, 0.049, 6.163], [1.754, 11.554, 3.133], [4.909, 7.932, 1.343], [3.247, 4.573, 4.666], [11.329, 6.076, 5.856], [0.503, 2.402, 1.572], [9.421, 8.337, 3.589], [5.218, 11.212, 5.967], [3.683, 0.437, 1.915], [6.604, 4.036, 6.365], [6.519, 0.59, 9.216], [4.182, 0.541, 11.369], [11.544, 0.415, 2.468], [4.716, 4.061, 2.825], [11.563, 7.555, 9.345], [5.281, 1.863, 7.729], [7.792, 3.518, 1.407], [1.485, 6.074, 4.844], [5.525, 7.743, 3.57], [8.548, 0.273, 4.732], [2.366, 6.395, 9.598], [3.484, 0.642, 6.717], [3.419, 9.125, 9.182], [2.274, 8.196, 5.46], [4.557, 7.582, 5.71], [8.526, 7.117, 8.727], [3.267, 2.311, 4.76], [8.656, 9.551, 8.962], [8.57, 7.152, 0.888], [11.489, 10.136, 5.39], [6.53, 10.28, 8.501], [9.146, 9.486, 0.355], [10.712, 3.495, 4.257], [5.46, 9.206, 10.219], [11.375, 4.349, 2.229], [10.588, 4.213, 10.784], [7.08, 4.615, 3.331], [7.557, 10.908, 1.283], [8.203, 4.785, 7.988], [6.446, 6.718, 0.102], [5.943, 9.919, 4.212], [9.64, 1.589, 3.252], [4.369, 4.749, 8.45], [9.732, 3.294, 8.806], [1.677, 0.769, 5.139], [9.864, 0.993, 11.444], [8.827, 1.183, 9.376], [9.998, 11.363, 8.376], [0.765, 6.19, 2.667], [9.556, 4.936, 0.817], [1.113, 9.438, 3.754], [10.872, 11.087, 0.542], [11.486, 8.168, 2.491], [8.689, 5.289, 5.788], [5.497, 10.026, 0.557]]}}, "structure_relaxed_by_dft": {"cubic_cell_side_angstrom": 11.907, "positions_angstrom": {"H": [[3.422, 0.115, 10.261], [11.337, 5.161, 10.102], [1.874, 2.668, 2.228], [2.192, 4.043, 0.382], [2.737, 0.201, 8.042], [9.014, 9.537, 10.687], [11.492, 8.321, 1.002], [2.498, 2.139, 9.476], [0.587, 4.129, 7.828], [11.515, 5.865, 7.371], [3.528, 9.782, 7.877], [10.997, 10.679, 8.915], [1.052, 0.163, 9.311], [1.564, 10.432, 7.819], [6.912, 3.605, 10.325], [5.097, 5.781, 9.268]], "N": [[3.386, 1.66, 0.638], [6.265, 2.386, 6.523], [4.702, 3.932, 11.61], [4.771, 3.229, 8.854], [10.449, 4.761, 5.247], [7.68, 4.104, 4.988], [4.351, 11.333, 0.723], [5.631, 1.37, 10.805]], "O": [[2.681, 5.001, 9.001], [1.902, 8.622, 0.388], [10.012, 7.187, 9.351], [2.156, 9.851, 10.018], [0.099, 8.386, 8.02], [0.696, 6.557, 9.727], [0.573, 10.846, 0.025], [2.923, 6.471, 11.17], [2.931, 7.605, 8.81], [11.713, 8.783, 10.61], [2.212, 6.397, 1.764]], "Si": [[1.124, 9.527, 11.21], [1.105, 1.635, 9.44], [6.402, 7.321, 9.621], [5.532, 3.06, 10.416], [11.75, 1.833, 5.766], [6.44, 1.141, 5.313], [5.855, 4.729, 0.743], [11.802, 2.818, 7.851], [0.993, 9.34, 7.021], [8.437, 1.365, 1.237], [4.754, 5.334, 6.312], [4.973, 1.734, 3.536], [11.86, 2.353, 11.286], [2.871, 7.345, 0.634], [7.665, 6.856, 3.096], [10.37, 8.072, 5.619], [8.131, 10.365, 3.458], [6.681, 8.72, 6.291], [3.456, 3.375, 0.795], [8.37, 7.208, 6.313], [10.329, 11.9, 6.101], [1.756, 11.556, 3.115], [4.975, 8.02, 1.268], [3.314, 4.553, 4.728], [11.481, 6.012, 5.899], [0.536, 2.412, 1.575], [9.432, 8.317, 3.557], [5.3, 11.197, 6.211], [3.676, 0.485, 1.935], [6.676, 4.036, 6.411], [6.535, 0.777, 9.403], [4.189, 0.64, 11.404], [11.538, 0.464, 2.529], [4.722, 4.098, 2.826], [11.524, 7.723, 9.397], [5.265, 1.908, 7.839], [7.771, 3.592, 1.402], [1.607, 6.1, 4.869], [5.551, 7.828, 3.518], [8.527, 0.332, 4.738], [2.287, 6.4, 9.692], [3.489, 0.613, 6.827], [3.381, 9.144, 9.191], [2.409, 8.245, 5.438], [4.705, 7.552, 5.703], [8.502, 7.027, 8.629], [3.292, 2.313, 5.05], [8.106, 9.471, 8.129], [8.555, 7.179, 0.904], [11.519, 10.057, 5.381], [6.212, 10.695, 8.39], [9.204, 9.506, 0.269], [10.86, 3.421, 4.211], [5.449, 9.383, 10.125], [11.416, 4.381, 2.186], [10.518, 4.129, 10.716], [7.075, 4.536, 3.425], [7.623, 10.955, 1.252], [8.26, 4.69, 8.055], [6.479, 6.796, 11.866], [6.066, 9.928, 4.377], [9.631, 1.622, 3.251], [4.215, 4.788, 8.462], [9.657, 3.069, 8.818], [1.737, 0.691, 5.164], [9.975, 0.97, 11.453], [8.856, 0.98, 9.439], [9.772, 11.142, 8.207], [0.856, 6.178, 2.693], [9.577, 4.963, 0.789], [1.161, 9.424, 3.713], [10.942, 11.082, 0.631], [11.519, 8.132, 2.463], [8.882, 5.015, 5.828], [5.539, 10.124, 0.5]]}}, "run_times": ["melt and quenches on learned NEPs in LAMMPS, and an anneal on PET-MAD-S 1.6, 6 runs (109 to 110 atoms): 3,912 to 6,514 s each on 4 vCPUs (AMD EPYC).", "r²SCAN+rVV10 relaxation in VASP, 6 runs (109 to 110 atoms): 619 to 1,476 s each on 16 vCPUs (AMD EPYC, Intel Xeon).", "r²SCAN response to a field in VASP, 4 runs (109 to 110 atoms): 1,954 to 3,350 s each on 16 vCPUs (AMD EPYC).", "r²SCAN+rVV10 force constants in VASP, 4 runs (109 to 110 atoms): 647 to 1,004 s each on 16 vCPUs (AMD EPYC, Intel Xeon).", "r²SCAN+rVV10 elastic constants in VASP, 6 runs (109 to 110 atoms): 742 to 1,553 s each on 16 vCPUs (AMD EPYC, Intel Xeon).", "HSE06 levels in VASP, 4 runs (109 to 110 atoms): 91 to 141 s each on 16 vCPUs (AMD EPYC, Intel Xeon).", "r²SCAN optical spectrum in VASP, 4 runs (109 to 110 atoms): 656 to 737 s each on 16 vCPUs (AMD EPYC)."]}